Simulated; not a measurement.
{"step": "CH* → C* + H*", "face": "γ-TiAl(110)", "about": "Part of a network of reactions for the thermal atomic layer deposition of TiAl on itself. The slab was cut from the crystal at rev-vdW-DF2's lattice (a = 2.808, c = 4.064 Å), and is 8.4 Å thick, with its lowest 57% of atoms held and Al outermost. Its indices are those of the usual four-atom cell, whose a is √2 times that one. In rev-vdW-DF2 it had the lowest surface energy, by only 1 to 3%, of 8 endings of 5 low-index faces that aren't polar, each in its smallest cell, at chemical potentials midway between those of the film's equilibria with its two neighbouring solids. In rev-vdW-DF2's tests of this slab with Cl, CO and an adatom, a finer k-mesh than the energies' moved an energy of adsorption by up to 0.02 eV (1.3%), a wider cell (where the site was the same) by 0.02 eV (1.4%), and more held layers by 0.09 eV (6.0%), where the percentages are of those energies' mean size. The film is taken to be this form of the crystal, though it may grow in another, or be amorphous. The clean slab has no moment in rev-vdW-DF2, but r²SCAN+rVV10 has a magnetic state that is 5 meV an atom lower, which isn't used.", "method": "Plane-wave PAW DFT in our DFT code. rev-vdW-DF2 made the structures and vibrations, from starts that learned potentials proposed, and r²SCAN+rVV10, optB88-vdW and RPBE are single points on those structures. optB88-vdW is close kin to rev-vdW-DF2, so their agreement shows little, and RPBE has no dispersion, so it binds large fragments too weakly. A star marks what is adsorbed. Each fragment is alone in its cell on a clean face, where a film that grows is crowded and rough. Energies are electronic, with no zero-point energy unless they say so. The slab is Al48Ti36, with its lowest 48 atoms held, in a cell of 1.37 nm² by 22.5 Å, with a dipole correction. Its k-mesh is 2×2 shifted for structures and 3×3 for energies, which are extrapolated from a Gaussian smearing of 0.2 eV. Each energy had a search for lower electronic states. rev-vdW-DF2's also tested for a magnet, and the other methods have spin only where it found one. Wavenumbers are with the slab held still, so by the reduced mass the stretch of a bond to one of its atoms is too low, by up to about half where that atom is much the lighter. Reactants and products are each at their lowest found, and apart, from runs that aren't among those timed here. Atoms count as bonded within 1.22 times the sum of their covalent radii plus 0.1 Å, and hollows of different stacking aren't told apart.", "search": "The learned potential PET-MAD began 18 scans and 40 guesses with the bonds half made, and refined the lowest, which it also tried at 24 other places. Another learned potential climbed from 32 copies of the lowest tops. DFT tried 2 of the lowest paths, and a lower one may exist. Moves between sites and conformers are taken to be faster than the step. One calculator jumped between all these structures, which is the likely cause of any warning on its trajectory's energy.", "known_errors": ["Against 15 barriers of small molecules on Ru, Rh, Ir and NiAl, derived from measurements (three are those of functionals that match molecular beams, one of them RPBE), the mean absolute error was 0.41 eV (46% of the mean size) in rev-vdW-DF2, 0.50 (55%) in r²SCAN+rVV10, 0.35 (39%) in optB88-vdW and 0.16 (18%) in RPBE. On average rev-vdW-DF2 put the 7 from the gas 0.56 eV (77%) too low, the 5 splittings on the surface 0.29 eV (31%) too low and the 3 recombinations 0.28 eV (22%) too high. In rev-vdW-DF2, 29 differences between them of over 0.2 eV (0.87 on average) were 58% off, and 86% had the right sign. So rev-vdW-DF2 missed our pass mark (0.2 eV and 25%, with differences under 50% off and 85% right in sign). RPBE met it. Trends between faces are barely tested. No measured case had a halogen, a precursor or a large ligand, or was on Mo or a silicide.", "A random 162 steps were searched again on PET-MAD alone, about three times as hard and from another seed. In rev-vdW-DF2 its top was over 0.1 eV lower (about 14% of a typical barrier) in 24, and that much higher in 11. Only 10 of the lower ones were converged saddles that lead to the products, and those were at most 0.5 eV lower.", "As a test of the program alone, VASP made r²SCAN+rVV10 single points on the same structures for 1099 steps of smaller fragments without spin. Its barriers differed from our DFT code's by a mean 0.004 eV (0.6% of their mean size), and by at most 0.03."], "outcome": "The top is a saddle that was converged on DFT's forces, with a negative curvature along its mode. DFT relaxations from its two sides gave the structures before and after it. Those could stop at 0.05 eV/Å, so either may be a shelf and no true minimum.", "top_above_the_reactants_eV": {"rev-vdW-DF2": 1.17, "r²SCAN+rVV10": 1.23, "optB88-vdW": 1.19, "RPBE": 1.26, "range": "0.09 eV, 7% of their mean size (0.06 eV without RPBE)"}, "reaction_energy_eV": {"rev-vdW-DF2": -0.02, "r²SCAN+rVV10": -0.05, "optB88-vdW": -0.04, "RPBE": 0.1, "range": "0.15 eV, of values near zero (0.03 eV without RPBE)", "signs": "differ, but only by RPBE's"}, "rates": {"about": "By transition-state theory, at kT/h over the highest in free energy of the top and the two sides, with no tunnelling, diffusion or count of equivalent paths. Where two fragments meet, a constant is per site, and is to be multiplied by both coverages. The adsorbate's atoms vibrate harmonically on a rigid slab, with imaginary modes and those under 50 cm⁻¹ raised to that, which understates the entropy of what is loosely bound.", "°C": [200, 300, 400], "forward": {"rev-vdW-DF2_zero_point_change_to_the_top_eV": -0.14, "rev-vdW-DF2_prefactor_over_the_top_at_300_°C_per_s": "6.6e+12", "log10_rate_constant_per_s": {"rev-vdW-DF2": [1.8, 3.8, 5.2], "r²SCAN+rVV10": [1.2, 3.2, 4.7], "optB88-vdW": [1.6, 3.6, 5.0], "RPBE": [0.8, 3.0, 4.5], "range": [1.0, 0.8, 0.7], "range_without_RPBE": [0.6, 0.6, 0.5]}}, "backward": {"rev-vdW-DF2_zero_point_change_to_the_top_eV": -0.08, "rev-vdW-DF2_prefactor_over_the_top_at_300_°C_per_s": "1.5e+13", "log10_rate_constant_per_s": {"rev-vdW-DF2": [1.3, 3.4, 4.9], "r²SCAN+rVV10": [0.3, 2.6, 4.2], "optB88-vdW": [0.8, 3.0, 4.6], "RPBE": [1.6, 3.7, 5.2], "range": [1.3, 1.1, 1.0], "range_without_RPBE": [1.0, 0.8, 0.7]}}}, "in_rev-vdW-DF2": {"apart": {"CH*": "C to 2 Al and 2 Ti", "C*": "C to 2 Al and 2 Ti", "H*": "H to 1 Al and 2 Ti"}, "along_the_path": {"before": {"eV_against_the_top_on_the_structures_mesh": -1.18, "parting_C1–H2_Å": 1.11, "bonded": "C to 2 Al and 2 Ti"}, "top": {"eV_against_the_top_on_the_structures_mesh": 0.0, "parting_C1–H2_Å": 1.67, "bonded": "C to 2 Al and 2 Ti; H to 1 Al and 1 Ti"}, "after": {"eV_against_the_top_on_the_structures_mesh": -1.16, "parting_C1–H2_Å": 2.9, "bonded": "C to 2 Al and 2 Ti; H to 1 Al and 2 Ti"}}, "at_the_top": {"bonds_to_the_slab_Å": {"C1–Ti(s)": [2.0, 2.0], "C1–Al(s)": [2.03, 2.09], "H2–Ti(s)": [1.87], "H2–Al(s)": [1.98]}, "bader_charge_e": -2.43, "bader_charges_e": {"C1": -1.99, "H2": -0.44}, "work_function_eV": {"clean": 4.29, "with_it": 4.23}, "d_band_centre_of_the_bonded_atoms_when_clean_eV": 1.13, "largest_move_of_a_slab_atom_Å": 0.13, "wavenumbers_cm-1": "1091i 362 454 532 597 1250", "structure_Å": "C1 0.00 0.00 0.06; H2 -0.62 1.50 0.43; Ti(s) -0.01 1.43 -1.33; Ti(s) -0.04 -1.54 -1.21; Al(s) 2.03 -0.08 0.10; Al(s) -2.09 -0.13 0.08; Al(s) -2.10 2.76 0.00"}}, "run_times": ["a search for a fragment's poses with the learned potential PET-MAD (86 atoms): 123 s on 16 vCPUs (Intel Xeon).", "a search for a step's saddles with the learned potential PET-MAD (86 atoms): 878 s on 16 vCPUs (Intel Xeon).", "rev-vdW-DF2 search for a saddle and its ends in our DFT code, with the learned potential PET-MAD choosing the steps (86 atoms): 468 s on 16 vCPUs (AMD EPYC).", "rev-vdW-DF2 relaxation of a slab in our DFT code (84 atoms): 24 s on 16 vCPUs (AMD EPYC).", "rev-vdW-DF2 single point on a slab in our DFT code, with a search for lower electronic states, 3 runs (84 to 86 atoms): 16 to 269 s each on 16 vCPUs (AMD EPYC).", "r²SCAN+rVV10 single point on a slab in our DFT code, with a search for lower electronic states, 2 runs (84 to 86 atoms): 80 to 349 s each on 16 vCPUs (AMD EPYC, Intel Xeon).", "optB88-vdW single point on a slab in our DFT code, with a search for lower electronic states, 2 runs (84 to 86 atoms): 35 s each on 16 vCPUs (AMD EPYC).", "RPBE single point on a slab in our DFT code, with a search for lower electronic states, 2 runs (84 to 86 atoms): 23 to 32 s each on 16 vCPUs (AMD EPYC).", "searches for saddles and their ends with a learned potential, and not DFT (86 atoms): 19 s on one shared H100.", "rev-vdW-DF2 force constants of an adsorbate by finite differences in our DFT code (86 atoms): 673 s on 16 vCPUs (Intel Xeon)."]}